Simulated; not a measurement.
{"formula": "BaGa2AlSi", "space_group": "Imm2", "property": "relaxed structure and formation energy", "method": {"name": "r²SCAN", "program": "dft", "known_error": "On alloys and other crystals with few anions or none in our tests, it missed measured formation enthalpies by 0.05 eV per atom and volumes by 1.5% on average. Its competing phases and elements may have used any of our builds. Put on one zero, their energies agreed within 0.13 meV per atom in nine of ten, but about one magnetic run in fifty ended in another state."}, "notes": ["A learned potential took the relaxation's first steps, and DFT finished it. No distortion of lower symmetry was looked for, except any that an order of spins or orbitals brings, so the crystal may be unstable against one.", "The hull is built from a list of measured and predicted phases of these elements, in the same method. Most of those were relaxed by a learned potential and then loosely by DFT, which in a few left the potential's cell as it was.", "The states at the Fermi level are averaged over about 0.1 eV.", "A label such as Ga1 counts that element's sites, in the structure's order.", "Our list of phases has no other structure of this formula, so none was compared."], "values": {"formation_energy_eV_per_atom": -0.374, "energy_above_hull_meV_per_atom": 65, "cohesive_energy_eV_per_atom": 3.57, "band_gap_eV": 0.0, "states_at_fermi_level_per_eV_per_atom": 0.2, "unenhanced_sommerfeld_coefficient_mJ_per_K2_per_mol_of_atoms": 0.48, "density_g_per_cm3": 5.01, "volume_Å3_per_atom": 21.98, "magnetic_order": "none", "dimensions_of_bonding": 3, "is_polar": true, "nearest_neighbours_Å": {"Ga–Si": 2.57, "Al–Si": 2.62, "Ga–Ga": 2.65, "Ba–Ga": 3.41}, "neighbours": {"Ba": "8 Ga (2 at 3.41 and 6 at 3.51 Å), 4 Al (2 at 3.46 and 2 at 3.47 Å) and 4 Si at 3.50 Å [1 more Si at 3.89 Å]", "Ga1": "1 Si at 2.57 Å, 2 Ga at 2.65 Å, 2 Al at 2.67 Å and 4 Ba at 3.51 Å", "Ga2": "2 Ga at 2.65 Å, 2 Si at 2.65 Å, 4 Al at 3.26 Å and 4 Ba (2 at 3.41 and 2 at 3.51 Å)", "Al": "2 Si at 2.62 Å, 2 Ga at 2.67 Å and 4 Ba (2 at 3.46 and 2 at 3.47 Å) [4 more Ga at 3.26 Å]", "Si": "3 Ga (1 at 2.57 and 2 at 2.65 Å), 2 Al at 2.62 Å and 4 Ba at 3.50 Å [1 more Ba at 3.89 Å]"}, "lowest_mixture_of_other_formulas": [{"formula": "BaGa4", "space_group": "I4/mmm", "share_of_atoms": 0.5, "formation_energy_eV_per_atom": -0.509, "structure_is_from": "the Materials Project"}, {"formula": "BaAl2Si2", "space_group": "Pnma", "share_of_atoms": 0.5, "formation_energy_eV_per_atom": -0.369, "structure_is_from": "the Materials Project"}], "energy_above_that_mixture_meV_per_atom": 65}, "structure": {"cell": {"a": 4.569, "b": 4.657, "c": 10.33}, "sites": [["Ba", "2a", 0, 0, 0], ["Ga", "2a", 0, 0, 0.3745], ["Ga", "2b", 0, 0.5, 0.7454], ["Al", "2b", 0, 0.5, 0.2475], ["Si", "2a", 0, 0, 0.6233]], "relaxed_in": "r²SCAN", "before_relaxation": {"source": "a calculated one from the Alexandria database", "space_group": "Imm2", "cell": {"a": 4.557, "b": 4.726, "c": 10.443}, "sites": [["Ba", "2a", 0, 0, 0], ["Ga", "2a", 0, 0, 0.3755], ["Ga", "2b", 0, 0.5, 0.7442], ["Al", "2b", 0, 0.5, 0.2481], ["Si", "2a", 0, 0, 0.6231]]}}, "notes_on_the_results": {"notes": ["The formation energy is relative to bcc Ba, α-Ga, fcc Al and diamond Si.", "No moments survive from a start with parallel spins."]}, "run_times": {"relaxation_and_ground_state": ["The learned potential PET-MAD, first guess at the structure, which DFT may not use (5 atoms): 13 s on 4 vCPUs (AMD EPYC).", "r²SCAN single point, 4 runs (5 atoms): from 5 s (75 k-points, spin-polarised) to 10 s (864 k-points) on 4 vCPUs (AMD EPYC), summing to 28 s.", "r²SCAN relaxation (5 atoms, 432 k-points, 5 steps): 12 s on 4 vCPUs (AMD EPYC).", "r²SCAN relaxation (5 atoms, 864 k-points, 5 steps): 13 s on 16 vCPUs (Intel Xeon).", "r²SCAN single point with band energies (5 atoms, 432 k-points, bands at 326 k-points): 19 s on 4 vCPUs (AMD EPYC).", "Together these used 8.3 vCPU-minutes."]}}